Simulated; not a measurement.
{"formula": "C6H20BGaO", "space_group": "P-1", "property": "refractive index and optical absorption", "method": {"name": "r²SCAN+rVV10 by independent particles, moved to HSE06's gap, without excitons, local fields, phonons or spin–orbit coupling", "program": "dft", "known_error": "In our tests on three crystals of molecules or rare-gas atoms the refractive index was 6 to 9% too high, partly because their relaxed cells are denser than the measured ones."}, "notes": ["The onsets rest on HSE06's gap, which is too narrow in such crystals, and leave out excitons, which lower a real edge and so take back much of that error, or reverse it. In our two tests, that gap lay 0.3 and 0.4 eV above the measured edge of absorption.", "The remaining notes are on the crystal's structure and ground state.", "In a crystal of molecules, the gap in r²SCAN+rVV10 was typically 35 to 45% narrower than by G₀W₀ in our tests."], "structure": {"cell": {"a": 7.304, "b": 7.628, "c": 10.194, "alpha": 81.4, "beta": 74.3, "gamma": 63.16}, "sites": [["Ga", "2i", 0.2061, 0.3516, 0.2473], ["H", "2i", 0.0806, 0.5414, 0.724], ["H", "2i", 0.0337, 0.8811, 0.381], ["H", "2i", 0.0749, 0.7109, 0.0611], ["H", "2i", 0.0818, 0.1578, 0.2619], ["H", "2i", 0.115, 0.8922, 0.1234], ["H", "2i", 0.1414, 0.6841, 0.8406], ["H", "2i", 0.1591, 0.6401, 0.4466], ["H", "2i", 0.2133, 0.7122, 0.6326], ["H", "2i", 0.1905, 0.3328, 0.5049], ["H", "2i", 0.2415, 0.0025, 0.7137], ["H", "2i", 0.2615, -0.0163, 0.8837], ["H", "2i", 0.2787, 0.1851, 0.7783], ["H", "2i", 0.2403, 0.391, -0.0118], ["H", "2i", 0.364, 0.1054, 0.4281], ["H", "2i", 0.3787, 0.8428, 0.2216], ["H", "2i", 0.4041, 0.7952, 0.3924], ["H", "2i", 0.4441, 0.2969, 0.4058], ["H", "2i", 0.4115, 0.1531, 0.0353], ["H", "2i", 0.5012, 0.5974, 0.2834], ["H", "2i", 0.478, 0.3514, 0.0278], ["B", "2i", 0.0901, 0.6995, 0.7351], ["C", "2i", 0.0347, 0.7962, 0.1499], ["C", "2i", 0.1634, 0.7357, 0.3566], ["C", "2i", 0.2008, 0.0877, 0.8027], ["C", "2i", 0.3103, 0.2643, 0.4139], ["C", "2i", 0.3741, 0.7431, 0.3099], ["C", "2i", 0.3478, 0.309, 0.0551], ["O", "2i", 0.1224, 0.655, 0.2537]], "relaxed_in": "r²SCAN+rVV10", "starting_structure": "a measured one from the Crystallography Open Database"}, "values": {"refractive_index_at_long_wavelengths": 1.57, "electronic_permittivity": 2.46, "refractive_index_at_589_nm": 1.58, "refractive_index_at_589_nm_by_polarisation": {"at 42° from b": 1.56, "at 47° from a": 1.58, "at 29° from c": 1.6}, "birefringence_at_long_wavelengths": 0.033, "birefringence_at_589_nm": 0.035, "abbe_number": 57, "onset_of_direct_absorption_at_1_per_μm_eV": 7.11, "onset_above_band_gap_eV": 0.05, "onset_of_direct_absorption_at_10_per_μm_eV": 7.45, "direct_absorption_at_589_nm_per_μm": 0, "efficiency_of_an_ideal_solar_cell_0.5_μm_thick_by_direct_absorption_percent": 0.0}, "ground_state": {"method": "r²SCAN+rVV10", "program": "dft", "energy_above_hull_meV_per_atom": 168, "magnetic_order": "none"}, "notes_on_the_results": {"notes": ["Every transition is moved up by 0.96 eV, which makes the least direct gap 7.08 eV, as in HSE06. The band gap in HSE06 is 7.05 eV, and without phonons nothing is absorbed between the two.", "The transition across r²SCAN+rVV10's least direct gap, at Γ, is weak: its Kane energy 2|p|²/m is 0.94 eV, as a mean over polarisations. The first transition at that point whose mean Kane energy is 1 eV or more lies 0.22 eV higher.", "Some polarisation reaches 1 per μm at 7.08 eV, and at 7.55 eV all of them do, a spread of 0.47 eV. The first polarisation lies nearly perpendicular to the ab plane and the last along b, 90° apart.", "Up to 14 eV, the mean ε₂, smoothed by 0.1 eV, has a peak of 3.4 at 10.6 eV.", "The remaining notes are on the crystal's structure and ground state.", "Its volume ends 10% smaller than in the measured structure from which it began. The calculation leaves out thermal and zero-point expansion."]}, "run_times": {"this_property": ["HSE06 single point with band energies (58 atoms, 12 k-points, bands at 7 k-points): 31 s on 16 vCPUs (AMD EPYC).", "r²SCAN+rVV10 single point with independent-particle optics (58 atoms, 48 k-points, 201 bands, k·p interpolation between the k-points): 52 s on 16 vCPUs (AMD EPYC).", "r²SCAN+rVV10 single point with independent-particle optics (58 atoms, 48 k-points, 1 k-point for the optics, 95 empty bands): 35 s on 16 vCPUs (AMD EPYC).", "Together these used 31 vCPU-minutes."]}}